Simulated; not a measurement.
{"formula": "Ag2InGaS4", "space_group": "I-4", "property": "electric field gradients and quadrupole couplings", "method": {"name": "r²SCAN", "program": "dft", "known_error": "In our tests on 74 crystals, 83 quadrupole couplings of various elements lay typically 10% from the measured ones, and within 25% four times in five, though small ones can be far off."}, "notes": ["The gradients are for atoms at rest. Vzz is the tensor's principal value of largest size. A coupling is the size of eQVzz/h, for the isotope's tabulated quadrupole moment Q (Stone, IAEA, INDC(NDS)-0833, 2021). A site's number counts its element's sites in the structure's order.", "Spin–orbit coupling is left out, which can move the gradients at and beside In. In our tests it moved some heavy elements' by next to nothing, and Bi's in Bi₂Se₃ by over half.", "The remaining notes are on the crystal's structure and ground state.", "r²SCAN puts Cu's and Ag's filled d levels too high, so such a compound's gap is typically 0.6 to 1.1 eV too narrow, and can close."], "caution": "Some of these results are doubtful; see the notes after them.", "values": {"sites": {"Ag1": {"Vzz_1e21_V_per_m2": 1.84, "asymmetry": 0.0}, "Ag2": {"Vzz_1e21_V_per_m2": 6.1, "asymmetry": 0.0}, "In": {"Vzz_1e21_V_per_m2": -1.19, "asymmetry": 0.0, "isotope": "115In", "quadrupole_coupling_size_MHz": 22.2, "highest_NQR_line_MHz": 3.71}, "Ga": {"Vzz_1e21_V_per_m2": 0.153, "asymmetry": 0.0, "Vzz_axis": "along c", "isotope": "69Ga", "quadrupole_coupling_size_MHz": 0.631, "highest_NQR_line_MHz": 0.315}, "S": {"Vzz_1e21_V_per_m2": -7.65, "asymmetry": 0.86, "isotope": "33S", "quadrupole_coupling_size_MHz": 12.8, "highest_NQR_line_MHz": 7.16}}}, "structure": {"cell": {"a": 5.824, "c": 10.872}, "sites": [["Ag", "2a", 0, 0, 0], ["Ag", "2c", 0, 0.5, 0.25], ["In", "2b", 0, 0, 0.5], ["Ga", "2d", 0, 0.5, 0.75], ["S", "8g", 0.2244, 0.2653, 0.6316]], "relaxed_in": "r²SCAN", "starting_structure": "a calculated one from the Materials Project"}, "ground_state": {"method": "r²SCAN", "program": "dft", "energy_above_hull_meV_per_atom": 0, "magnetic_order": "none"}, "notes_on_the_results": {"notes": ["By Löwdin's projections, Ga's p orbital along the axis of Vzz holds 0.56 electrons, and the two across it 0.56 each on average. These counts move charge from anions to cations, so they compare only between sites with like neighbours, and to about 0.03 electron. So small an imbalance says little about the gradient.", "Where the asymmetry is near 1, Vzz's sign and axis say little."]}, "run_times": {"this_property": ["r²SCAN single point with electric field gradients (8 atoms, 200 k-points): 9 s on 4 vCPUs (AMD EPYC).", "r²SCAN single point (8 atoms, 200 k-points): 14 s on 4 vCPUs (AMD EPYC).", "Together these used 92 vCPU-seconds."]}}